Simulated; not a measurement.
{"formula": "TlSrLaCl6", "space_group": "P-31c", "property": "relaxed structure and formation energy", "method": {"name": "r²SCAN+rVV10", "program": "our DFT code"}, "notes": ["A learned potential took the relaxation's first steps, and DFT finished it. No distortion of lower symmetry was looked for, except any that an order of spins or orbitals brings, so the crystal may be unstable against one.", "The values with spin–orbit coupling rest on a further run, with no atom moved. All the others leave it out. In our tests on six compounds, our DFT code and VASP differed by 0.01 eV per atom on average in the coupling's effect on the formation energy.", "The hull is built from a list of measured and predicted phases of these elements, in the same method. Most of those were relaxed by a learned potential and then loosely by DFT, which in a few left the potential's cell as it was.", "Without spin–orbit coupling, which lowers free atoms of Tl, Pb, Bi and Po, the cohesive energy is too high.", "Our list of phases has no other structure of this formula, so none was compared.", "Without spin–orbit coupling, the gap in r²SCAN+rVV10 of a halide of Tl or Pb is typically about 10% too narrow.", "With spin–orbit coupling a gap in r²SCAN+rVV10 is usually too narrow, so it needn't be nearer the real one than the gap without."], "structure": {"cell": {"a": 7.524, "c": 12.497}, "sites": [["Tl", "2b", 0, 0, 0], ["Sr", "2c", "1/3", "2/3", 0.25], ["La", "2d", "2/3", "1/3", 0.25], ["Cl", "12i", 0.0091, 0.3697, 0.6281]], "relaxed_in": "r²SCAN+rVV10", "before_relaxation": {"source": "a calculated one from the Alexandria database", "space_group": "P-31c", "cell": {"a": 7.571, "c": 13.379}, "sites": [["Tl", "2b", 0, 0, 0], ["Sr", "2c", "1/3", "2/3", 0.25], ["La", "2d", "2/3", "1/3", 0.25], ["Cl", "12i", 0.0111, 0.3708, 0.6351]]}}, "values": {"formation_energy_eV_per_atom": -2.424, "energy_above_hull_meV_per_atom": 111, "cohesive_energy_eV_per_atom": 4.25, "band_gap_eV": 4.29, "gap_is_direct": true, "least_direct_gap_eV": 4.29, "density_g_per_cm3": 3.49, "volume_Å3_per_atom": 34.03, "magnetic_order": "none", "formation_energy_with_spin_orbit_eV_per_atom": -2.403, "band_gap_with_spin_orbit_eV": 4.19, "least_direct_gap_with_spin_orbit_eV": 4.19, "dimensions_of_bonding": 3, "is_polar": false, "nearest_neighbours_Å": {"La–Cl": 2.8, "Sr–Cl": 2.89, "Tl–Cl": 3.18}, "neighbours": {"Tl": "6 Cl at 3.18 Å [TlCl₆ octahedron, angles 83 to 97°]", "Sr": "6 Cl at 2.89 Å [SrCl₆ octahedron, angles 79 to 95°]", "La": "6 Cl at 2.80 Å [LaCl₆ octahedron, angles 82 to 93°]", "Cl": "1 La at 2.80 Å, 1 Sr at 2.89 Å and 1 Tl at 3.18 Å"}, "lowest_mixture_of_other_formulas": [{"formula": "TlLaCl4", "space_group": "Pnma", "share_of_atoms": 0.667, "formation_energy_eV_per_atom": -2.336, "structure_is_from": "Alexandria"}, {"formula": "SrCl2", "space_group": "Pnma", "share_of_atoms": 0.333, "formation_energy_eV_per_atom": -2.932, "structure_is_by_analogy": true}], "energy_above_that_mixture_meV_per_atom": 111}, "notes_on_the_results": {"notes": ["Through its 6 Cl, Tl shares corners with 6 Sr and 6 La. Through its 6 Cl, Sr shares edges with 3 La, and corners with 6 Tl. Through its 6 Cl, La shares edges with 3 Sr, and corners with 6 Tl.", "The formation energy is relative to hcp Tl, fcc Sr (ferromagnetic in r²SCAN+rVV10, unlike the real metal; the moments lower that metal by about 8 meV per Sr atom), double hcp La and Cl₂ molecules.", "The SrCl₂ in the mixture lies 9 meV per atom below a measured form, which is in space group Fm-3m (COD 1541509).", "No moments survive from a start with parallel spins.", "The band gap is direct, at Γ."], "on_the_method": {"known_error": "On compounds with a large volume per atom in our tests, it missed measured formation enthalpies by 0.06 eV per atom and volumes by 1.7% on average. Its competing phases and elements may have used any of our builds. Put on one zero, their energies agreed within 0.13 meV per atom in nine of ten, but about one magnetic run in fifty ended in another state."}}, "run_times": {"relaxation_and_ground_state": ["The learned potential PET-MAD, first guess at the structure, which DFT may not use (18 atoms): 16 s on 4 vCPUs (AMD EPYC).", "Our DFT code, r²SCAN+rVV10 single point, 2 runs (18 atoms): 13 s (12 k-points) and 32 s (18 k-points, spin-polarised) on 4 vCPUs (Intel Xeon).", "Our DFT code, r²SCAN+rVV10 relaxation, 3 runs (18 atoms): from 12 s (18 k-points, 2 steps) to 15 s (75 k-points, 2 steps) on 16 vCPUs (Intel Xeon), summing to 40 s.", "Our DFT code, r²SCAN+rVV10 single point with band energies, 2 runs (18 atoms, 18 k-points): 7 s (bands at 24 k-points) and 8 s (bands at 15 k-points) on 16 vCPUs (Intel Xeon).", "Our DFT code, r²SCAN+rVV10+SOC single point with band energies, 2 runs (18 atoms, 12 k-points): 18 s (bands at 8 k-points) and 32 s (with a search for the band edges over many further k-points) on 16 vCPUs (Intel Xeon).", "Together these used 32 vCPU-minutes."]}}